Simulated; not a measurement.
{"formula": "Pt2Te3", "space_group": "R-3m", "property": "relaxed structure and formation energy", "method": {"name": "r²SCAN+rVV10", "program": "our DFT code", "known_error": "On layered crystals in our tests, it missed measured formation enthalpies by 0.08 eV per atom and volumes by 1.9% on average. Its competing phases and elements may have used any of our builds. Put on one zero, their energies agreed within 0.13 meV per atom in nine of ten, but about one magnetic run in fifty ended in another state."}, "notes": ["The values with spin–orbit coupling rest on a further run, with no atom moved. All the others leave it out. In our tests on six compounds, our DFT code and VASP differed by 0.01 eV per atom on average in the coupling's effect on the formation energy.", "The hull is built from a list of measured and predicted phases of these elements, in the same method. Most of those were relaxed by a learned potential and then loosely by DFT, which in a few left the potential's cell as it was.", "In our tests the cohesive energies of 22 transition metals missed by 0.4 eV per atom on average, and a compound carries its elements' errors in proportion.", "The states at the Fermi level are averaged over about 0.1 eV.", "A label such as Pt1 counts that element's sites, in the structure's order.", "The formation energy is relative to fcc Pt and trigonal Te."], "values": {"formation_energy_eV_per_atom": -0.415, "energy_above_hull_meV_per_atom": 0, "cohesive_energy_eV_per_atom": 4.37, "band_gap_eV": 0.0, "states_at_fermi_level_per_eV_per_atom": 0.26, "unenhanced_sommerfeld_coefficient_mJ_per_K2_per_mol_of_atoms": 0.61, "density_g_per_cm3": 10.7, "volume_Å3_per_atom": 24.0, "magnetic_order": "none", "formation_energy_with_spin_orbit_eV_per_atom": -0.388, "band_gap_with_spin_orbit_eV": 0.0, "states_at_fermi_level_with_spin_orbit_per_eV_per_atom": 0.26, "dimensions_of_bonding": 2, "is_polar": false, "nearest_neighbours_Å": {"Pt–Te": 2.61}, "neighbours": {"Pt1": "6 Te (3 at 2.68 and 3 at 2.70 Å) [PtTe₆ octahedron, angles 84 to 97°]", "Pt2": "3 Te at 2.61 Å and 3 Pt at 2.73 Å", "Te1": "3 Pt at 2.70 Å", "Te2": "3 Pt at 2.68 Å", "Te3": "3 Pt at 2.61 Å"}, "lowest_mixture_of_other_formulas": [{"formula": "Pt3Te4", "space_group": "R-3m", "share_of_atoms": 0.7, "formation_energy_eV_per_atom": -0.408, "structure_is_from": "the Materials Project"}, {"formula": "PtTe2", "space_group": "P-3m1", "share_of_atoms": 0.3, "formation_energy_eV_per_atom": -0.427, "structure_is_from": "the Materials Project"}], "energy_above_that_mixture_meV_per_atom": -2}, "measured": ["Measured at an unlisted temperature: a = 4.003 Å and c = 50.890 Å (Zeitschrift für Kristallographie 193, 217, 1990; COD 8104023). The relaxed volume is 2.0% larger. In the measured cell, the relaxed fractional coordinates put every atom within 0.23 Å of its measured place. One Te atom's 3 nearest Te in the measured crystal lie at a mean of 3.19 Å, and in the relaxed one the same atoms lie at a mean of 3.47 Å. One Pt atom's 3 nearest Te in the measured crystal lie at a mean of 2.72 Å, and in the relaxed one the same atoms lie at a mean of 2.61 Å. Either the calculation or the measurement may be at fault, since published coordinates are often much less sure than the cell.", "Measured: volume 23.54 Å³/atom (diffraction)."], "structure": {"cell": {"a": 4.012, "c": 51.653}, "sites": [["Pt", "6c", 0, 0, 0.0514], ["Pt", "6c", 0, 0, 0.1526], ["Te", "6c", 0, 0, 0.2551], ["Te", "6c", 0, 0, 0.3584], ["Te", "6c", 0, 0, 0.4625]], "relaxed_in": "r²SCAN+rVV10", "before_relaxation": {"source": "a measured one from the Crystallography Open Database", "space_group": "R-3m", "cell": {"a": 4.003, "c": 50.89}, "sites": [["Pt", "6c", 0, 0, 0.05], ["Pt", "6c", 0, 0, 0.153], ["Te", "6c", 0, 0, 0.259], ["Te", "6c", 0, 0, 0.355], ["Te", "6c", 0, 0, 0.458]]}}, "notes_on_the_results": {"notes": ["DFT reaches this structure both by itself and after a learned potential has taken the relaxation's first steps. No distortion of lower symmetry was looked for, except any that an order of spins or orbitals brings, so the crystal may be unstable against one.", "Through its 6 Te, Pt1 shares edges with 6 Pt. Through its 3 Te, Pt2 shares corners with 6 Pt (Pt–Te–Pt 100°).", "The strongest bonds, judged by their lengths, form layers, and the shortest contact between those is Te–Te at 3.48 Å.", "No other structure of this formula was found to lie lower.", "The relaxed crystal is itself among the listed phases, one from the Materials Project, and the Materials Project or the COD lists a sample in its space group.", "No lower state came from starting with parallel or opposed spins."]}, "run_times": {"relaxation_and_ground_state": ["Our DFT code, r²SCAN+rVV10 single point, 10 runs: from 10 s (10 atoms, 169 k-points, light settings) to 41 s (20 atoms, 100 k-points, spin-polarised, light settings) on 4 vCPUs, summing to 2.9 min.", "Our DFT code, r²SCAN+rVV10 single point, 2 runs (20 atoms, 98 k-points, spin-polarised, light settings): 3 s each on one H100 GPU.", "Our DFT code, r²SCAN+rVV10 relaxation, 3 runs (10 atoms): from 11 s (100 k-points, 5 steps) to 30 s (400 k-points, 4 steps) on 4 vCPUs, summing to 57 s.", "Our DFT code, r²SCAN+rVV10 relaxation (10 atoms, 100 k-points, 4 steps): 6 s on 16 vCPUs (AMD EPYC).", "Our DFT code, r²SCAN+rVV10 single point with band energies (10 atoms, 200 k-points, bands at 111 k-points): 31 s on 4 vCPUs (Intel Xeon 6975P-C).", "Our DFT code, r²SCAN+rVV10 single point with density of states (10 atoms, 100 k-points, 800-point k-mesh for the density of states): 20 s on 4 vCPUs (Intel Xeon 6975P-C).", "Our DFT code, r²SCAN+rVV10+SOC single point with density of states (10 atoms, 100 k-points, 800-point k-mesh for the density of states): 1.8 min on 4 vCPUs (Intel Xeon Platinum 8375C).", "Together these used 28 vCPU-minutes and 6 s of an H100."]}}